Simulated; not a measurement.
{"material": "amorphous DyLaO₃ on monolayer MoS₂", "family": "amorphous insulators on monolayer channels", "design": {"channel": "MoS2", "host": "Dy", "guest": "La", "share": 0.5, "nitrogen": 0}, "what": "one periodic stack of amorphous DyLaO₃ and monolayer MoS₂, with two interfaces", "formula": "Dy21La21Mo12H8O67S24", "method": "A stack is periodic, with one perfect trigonal prismatic sheet of 12 formula units between the two faces of a film of the insulator. The film was melted and quenched alone by the learned potential PET-MAD, with every mass set to 25 u, and four hydrogens on each face, which extra anions balance (two H₂O in an oxide). Restraints kept it within 21 Å, the anions apart, and each hydrogen on an anion near its face. That potential, with D3's dispersion, laid the sheet on the film and set the stack's height. Then r²SCAN+rVV10 relaxed its atoms for up to about eight steps at Γ, and r²SCAN at one other k-point lined up the sheet and the film's middle by the potentials at their atoms. The insulator's edges are medians over 6 cells of the glass alone, which PET-MAD quenched and r²SCAN relaxed. They are from PBE0 with 1/ε∞ of exact exchange, in one snapshot of PET-MAD's zero-point and 300 K vibrations. The sheet is cut from the 2H crystal, as r²SCAN+rVV10 relaxes that. Its edges are the free sheet's in HSE06, each moved as spin–orbit coupling moves r²SCAN's. The code is our DFT code, but for the crystal, the spin–orbit shifts and the glass's ε∞, which are VASP's.", "check_against_measurements": {"summary": "This method failed its check, against 20 barriers for holes by photoemission on MoS₂ and WS₂ of one or more layers. A change of insulator was 1.31 eV off (root mean square), where 0.5 was allowed and predicting no change gives 1.28. The values were 1.0 eV off, and the worst, one each of TiO₂ and ZnO, 2.5 eV. Three changes of channel on silica were 0.95 eV off, against 0.57. Six conduction edges by internal photoemission were from 0.4 eV too low to 1.4 eV too high. These figures are from before hydrogen was tethered to the anions in the melt. The channel's gap, which the barrier for electrons subtracts, is unchecked, as are the density, the permittivity and the bonds.", "properties": {}}, "known_limit": "Where our DFT code holds a lanthanide's 4f shell in the core, it uses pslibrary's PAW files with an added f projector. That projector was set by agreement with VASP, so a repeat in VASP isn't wholly independent.", "caveats": ["The barriers rest on the dipoles of the film's faces, which the potential and the assumed amount of hydrogen set, and the standard errors leave that out. The potential feels no long-range field, and nothing keeps a film unpolarised. So a stack's barriers are for the film's middle, between faces whose own can differ by 2 eV. An insulator that is grown on a sheet may meet it quite differently, and its screening of the sheet's gap isn't included.", "A stack has a gap if r²SCAN gives it over 0.3 eV at its one k-point. The others are averaged in, and the mean is unsound if they are the majority.", "The learned potential treated Dy as Y. DFT has Dy with its 4f shell in the core, so the edges leave out any 4f levels.", "By our own rule, a cell is partly crystallised if its cations' strongest Bragg peak is over half a perfect crystal's. Glassy ones have 0.15 to 0.4 of it, and some lie between.", "The hybrid's gaps of these glasses can miss those of real films by about 2 eV either way. Silica's is 9.9 eV against a measured 8.9 (Afanas'ev and Stesmans, 2000).", "The quick quench leaves defects in some films, such as molecules of water, or silicon with under four anions."], "this_stack": {"electron_barrier_ev": 2.908, "hole_barrier_ev": 0.281, "r2scan_gap_at_one_k_point_ev": 1.213}, "mean_of_all_stacks": {"electron_barrier_ev": 3.378, "hole_barrier_ev": -0.187, "percent_with_a_gap": 100.0}, "partly_crystallised": false, "strongest_bragg_peak_of_the_cations": 0.344, "closest_pair_across_without_hydrogen": {"atoms": "S–O", "angstrom": 2.72}, "hydrogens_on_no_anion": 0, "oxygens_with_two_or_more_hydrogens": 0, "quench_ps": 15.0, "structure_from_learned_potential": {"lattice_angstrom": [[11.0, 0.0, 0.0], [-5.5, 9.526, 0.0], [0.0, 0.0, 25.146]], "sites_fractional": [["Mo", 0.1727, 0.6641, 0.0627], ["S", 0.8399, 0.3296, 0.0005], ["S", 0.8386, 0.3306, 0.1243], ["Mo", 0.3392, 0.997, 0.0623], ["S", 0.0066, 0.6641, 0.0009], ["S", 0.0045, 0.6628, 0.1244], ["Mo", 0.1723, 0.1622, 0.0611], ["S", 0.8397, 0.8324, 0.0014], ["S", 0.8374, 0.8275, 0.1251], ["Mo", 0.3392, 0.4998, 0.06], ["S", 0.0016, 0.1604, 0.0029], ["S", 0.0098, 0.1664, 0.1244], ["Mo", 0.5056, 0.8311, 0.0632], ["S", 0.1707, 0.4982, 0.9997], ["S", 0.1756, 0.4984, 0.1238], ["Mo", 0.5078, 0.3292, 0.0592], ["S", 0.1717, 0.9948, 0.0002], ["S", 0.1728, 0.9987, 0.1245], ["Mo", 0.6731, 0.6635, 0.0617], ["S", 0.3382, 0.33, 0.9983], ["S", 0.3414, 0.3331, 0.119], ["Mo", 0.8387, 0.9957, 0.0647], ["S", 0.5077, 0.667, 0.9995], ["S", 0.5056, 0.662, 0.1235], ["Mo", 0.6726, 0.1643, 0.0628], ["S", 0.3386, 0.8305, 0.0012], ["S", 0.3387, 0.8314, 0.1247], ["Mo", 0.8401, 0.4964, 0.0618], ["S", 0.5066, 0.1598, 0.999], ["S", 0.505, 0.1656, 0.1233], ["Mo", 0.0055, 0.83, 0.0629], ["S", 0.6764, 0.499, 0.9986], ["S", 0.6708, 0.4945, 0.1222], ["Mo", 0.0065, 0.3321, 0.0627], ["S", 0.676, 0.999, 0.0028], ["S", 0.672, 0.9981, 0.1257], ["O", 0.9172, 0.4889, 0.8061], ["Dy", 0.8933, 0.6188, 0.6122], ["O", 0.5573, 0.0962, 0.3856], ["O", 0.2157, 0.6237, 0.4999], ["O", 0.0193, 0.9879, 0.3209], ["La", 0.793, 0.5033, 0.2554], ["O", 0.4569, 0.5075, 0.4972], ["O", 0.0179, 0.3308, 0.5351], ["La", 0.2762, 0.4877, 0.5532], ["Dy", 0.7156, 0.8152, 0.6016], ["O", 0.8794, 0.381, 0.3347], ["O", 0.6232, 0.4407, 0.3264], ["La", 0.6745, 0.626, 0.7045], ["O", 0.7464, 0.2025, 0.8216], ["La", 0.1362, 0.8571, 0.3298], ["La", 0.4727, 0.9239, 0.7002], ["O", 0.8972, 0.0244, 0.23], ["O", 0.958, 0.2872, 0.7303], ["O", 0.6588, 0.4373, 0.7526], ["O", 0.1706, 0.4062, 0.6344], ["O", 0.8909, 0.5013, 0.6857], ["O", 0.0105, 0.6485, 0.4317], ["Dy", 0.141, 0.0035, 0.6475], ["O", 0.6343, 0.8187, 0.6826], ["O", 0.3324, 0.6491, 0.2593], ["Dy", 0.9427, 0.7995, 0.4714], ["O", 0.6478, 0.2208, 0.2576], ["Dy", 0.124, 0.126, 0.25], ["La", 0.5073, 0.8657, 0.3392], ["O", 0.599, 0.7249, 0.3255], ["La", 0.2579, 0.0915, 0.4968], ["O", 0.2416, 0.2083, 0.7985], ["O", 0.4257, 0.9409, 0.496], ["O", 0.0458, 0.0693, 0.4581], ["O", 0.7994, 0.7473, 0.7777], ["O", 0.5381, 0.6083, 0.8475], ["La", 0.5177, 0.0709, 0.8436], ["Dy", 0.8194, 0.5196, 0.3852], ["O", 0.4426, 0.4955, 0.7361], ["O", 0.3505, 0.3038, 0.2308], ["O", 0.7109, 0.6526, 0.2354], ["Dy", 0.6421, 0.4905, 0.5209], ["O", 0.9025, 0.6832, 0.3163], ["Dy", 0.5887, 0.1567, 0.4715], ["O", 0.0821, 0.6087, 0.5917], ["O", 0.2467, 0.7239, 0.3533], ["Dy", 0.8562, 0.1891, 0.2603], ["La", 0.495, 0.543, 0.4043], ["O", 0.1386, 0.1085, 0.5683], ["O", 0.7744, 0.383, 0.5781], ["O", 0.0735, 0.2667, 0.2882], ["La", 0.7174, 0.8627, 0.8478], ["Dy", 0.9753, 0.5028, 0.5054], ["O", 0.4746, 0.7622, 0.4197], ["O", 0.4743, 0.758, 0.5704], ["O", 0.7798, 0.3608, 0.4498], ["O", 0.9026, 0.7916, 0.8734], ["La", 0.5343, 0.2264, 0.6206], ["O", 0.9062, 0.0553, 0.806], ["O", 0.1877, 0.9391, 0.4131], ["Dy", 0.4115, 0.6448, 0.7825], ["O", 0.288, 0.084, 0.2976], ["La", 0.9252, 0.3269, 0.6244], ["La", 0.0671, 0.9649, 0.7913], ["O", 0.3532, 0.2245, 0.6739], ["La", 0.829, 0.0329, 0.7122], ["O", 0.8419, 0.0576, 0.6117], ["Dy", 0.4857, 0.2153, 0.3375], ["O", 0.355, 0.98, 0.6245], ["O", 0.9956, 0.4557, 0.2419], ["O", 0.5126, 0.3165, 0.8475], ["O", 0.7355, 0.0777, 0.4803], ["O", 0.5672, 0.8836, 0.7848], ["O", 0.8702, 0.6291, 0.5265], ["O", 0.0552, 0.0834, 0.7066], ["O", 0.756, 0.0349, 0.3234], ["O", 0.502, 0.2503, 0.5294], ["O", 0.6855, 0.1671, 0.6721], ["Dy", 0.5773, 0.8512, 0.4936], ["O", 0.5043, 0.1177, 0.7552], ["La", 0.2011, 0.3339, 0.7117], ["Dy", 0.943, 0.1003, 0.5304], ["O", 0.6529, 0.5694, 0.6058], ["La", 0.1646, 0.1953, 0.379], ["O", 0.1456, 0.8581, 0.519], ["O", 0.1277, 0.867, 0.7199], ["O", 0.7245, 0.6146, 0.4366], ["O", 0.2467, 0.9081, 0.8329], ["O", 0.9044, 0.8164, 0.6384], ["O", 0.0797, 0.3467, 0.3977], ["La", 0.735, 0.5387, 0.8372], ["La", 0.0782, 0.6454, 0.7422], ["Dy", 0.1417, 0.4844, 0.3237], ["Dy", 0.4381, 0.2724, 0.7569], ["O", 0.3922, 0.2665, 0.4079], ["O", 0.5441, 0.9002, 0.8933], ["La", 0.3349, 0.375, 0.8659], ["La", 0.8453, 0.206, 0.3962], ["O", 0.7841, 0.857, 0.5174], ["O", 0.0924, 0.281, 0.8924], ["Dy", 0.2812, 0.8014, 0.5665], ["Dy", 0.2486, 0.7776, 0.4395], ["Dy", 0.7612, 0.3117, 0.7439], ["O", 0.3292, 0.4535, 0.3368], ["La", 0.4776, 0.5409, 0.2616], ["O", 0.3038, 0.7038, 0.7233], ["O", 0.2127, 0.4602, 0.8062], ["Dy", 0.8093, 0.8457, 0.2885], ["Dy", 0.9766, 0.2948, 0.822], ["H", 0.5892, 0.1806, 0.2267], ["H", 0.3041, 0.6718, 0.2263], ["H", 0.3928, 0.2698, 0.2057], ["H", 0.0473, 0.4788, 0.209], ["H", 0.9395, 0.8061, 0.9091], ["H", 0.5174, 0.8769, 0.9298], ["H", 0.0458, 0.218, 0.9215], ["H", 0.2111, 0.8576, 0.8658]]}, "structure_after_r2scan": {"lattice_angstrom": [[11.0, 0.0, 0.0], [-5.5, 9.526, 0.0], [0.0, 0.0, 25.146]], "sites_fractional": [["Mo", 0.1655, 0.7047, 0.0623], ["S", 0.8309, 0.3695, 0.9998], ["S", 0.832, 0.373, 0.1241], ["Mo", 0.3314, 0.0372, 0.0629], ["S", 0.9995, 0.7056, 0.0002], ["S", 0.9973, 0.7029, 0.1246], ["Mo", 0.1652, 0.205, 0.0627], ["S", 0.8323, 0.8728, 0.9998], ["S", 0.8283, 0.8664, 0.1248], ["Mo", 0.3313, 0.538, 0.0601], ["S", 0.9958, 0.202, 0.0019], ["S", 0.9986, 0.2062, 0.1254], ["Mo", 0.4997, 0.8717, 0.0625], ["S", 0.1631, 0.538, 0.999], ["S", 0.1676, 0.5385, 0.1236], ["Mo", 0.4977, 0.3704, 0.0607], ["S", 0.1645, 0.0375, 0.0009], ["S", 0.1639, 0.0374, 0.1253], ["Mo", 0.6652, 0.7031, 0.0608], ["S", 0.3299, 0.3691, 0.9986], ["S", 0.3334, 0.3756, 0.1225], ["Mo", 0.8311, 0.0361, 0.064], ["S", 0.4989, 0.7058, 0.9994], ["S", 0.4989, 0.7023, 0.1232], ["Mo", 0.6653, 0.2045, 0.0632], ["S", 0.333, 0.8718, 0.0004], ["S", 0.3322, 0.8704, 0.1248], ["Mo", 0.8312, 0.5374, 0.0612], ["S", 0.4981, 0.2014, 0.9999], ["S", 0.4977, 0.2059, 0.1244], ["Mo", 0.9969, 0.8705, 0.0628], ["S", 0.6652, 0.5365, 0.9982], ["S", 0.6635, 0.5359, 0.1227], ["Mo", 0.9987, 0.3721, 0.062], ["S", 0.6678, 0.04, 0.002], ["S", 0.6649, 0.037, 0.1259], ["O", 0.9556, 0.4979, 0.794], ["Dy", 0.8943, 0.603, 0.6061], ["O", 0.5718, 0.1047, 0.3987], ["O", 0.2041, 0.6081, 0.5015], ["O", 0.0081, 0.9623, 0.324], ["La", 0.7793, 0.4574, 0.258], ["O", 0.4696, 0.5442, 0.5011], ["O", 0.0221, 0.3076, 0.5379], ["La", 0.2706, 0.4867, 0.5606], ["Dy", 0.7008, 0.7986, 0.6074], ["O", 0.8676, 0.3675, 0.3315], ["O", 0.5973, 0.3918, 0.326], ["La", 0.7198, 0.6217, 0.709], ["O", 0.765, 0.2569, 0.8346], ["La", 0.124, 0.8295, 0.3346], ["La", 0.4503, 0.9514, 0.6968], ["O", 0.9059, 0.9913, 0.2257], ["O", 0.9412, 0.259, 0.7308], ["O", 0.6824, 0.4389, 0.7644], ["O", 0.1589, 0.3995, 0.6408], ["O", 0.8554, 0.472, 0.678], ["O", 0.0122, 0.6682, 0.4182], ["Dy", 0.1398, 0.9866, 0.6489], ["O", 0.6273, 0.7736, 0.6915], ["O", 0.3937, 0.6763, 0.2506], ["Dy", 0.9347, 0.7802, 0.473], ["O", 0.6838, 0.2063, 0.2336], ["Dy", 0.1249, 0.0987, 0.2542], ["La", 0.4902, 0.8253, 0.3328], ["O", 0.5939, 0.6909, 0.3277], ["La", 0.2653, 0.0786, 0.4995], ["O", 0.2491, 0.2104, 0.8007], ["O", 0.4373, 0.933, 0.499], ["O", 0.0359, 0.0253, 0.4594], ["O", 0.8259, 0.7983, 0.7726], ["O", 0.529, 0.6365, 0.8428], ["La", 0.5465, 0.0619, 0.8448], ["Dy", 0.8083, 0.505, 0.3851], ["O", 0.4656, 0.4796, 0.7345], ["O", 0.3405, 0.2678, 0.2191], ["O", 0.6942, 0.6147, 0.2341], ["Dy", 0.6341, 0.4921, 0.5178], ["O", 0.8868, 0.6589, 0.3125], ["Dy", 0.62, 0.1563, 0.4905], ["O", 0.0991, 0.62, 0.6038], ["O", 0.235, 0.6922, 0.3488], ["Dy", 0.8552, 0.1519, 0.2529], ["La", 0.4757, 0.5284, 0.4068], ["O", 0.1317, 0.0844, 0.57], ["O", 0.7772, 0.337, 0.5636], ["O", 0.0616, 0.2358, 0.2902], ["La", 0.7361, 0.8517, 0.853], ["Dy", 0.9652, 0.4607, 0.5018], ["O", 0.4619, 0.7489, 0.419], ["O", 0.4724, 0.7526, 0.5751], ["O", 0.7888, 0.3464, 0.446], ["O", 0.9064, 0.7616, 0.8737], ["La", 0.541, 0.2591, 0.621], ["O", 0.9148, 0.0694, 0.8186], ["O", 0.2608, 0.9651, 0.4035], ["Dy", 0.4599, 0.6679, 0.761], ["O", 0.286, 0.0607, 0.2955], ["La", 0.9058, 0.2803, 0.6239], ["La", 0.0883, 0.9623, 0.7922], ["O", 0.3539, 0.2024, 0.6825], ["La", 0.8197, 0.9968, 0.726], ["O", 0.8281, 0.0275, 0.6118], ["Dy", 0.442, 0.1722, 0.3596], ["O", 0.3434, 0.9833, 0.618], ["O", 0.999, 0.4328, 0.2411], ["O", 0.526, 0.3376, 0.8539], ["O", 0.7446, 0.0522, 0.4808], ["O", 0.5988, 0.9076, 0.7864], ["O", 0.8689, 0.5965, 0.5215], ["O", 0.055, 0.0604, 0.7119], ["O", 0.7355, 0.0017, 0.3132], ["O", 0.5016, 0.2573, 0.5286], ["O", 0.6654, 0.163, 0.6672], ["Dy", 0.5711, 0.8223, 0.4952], ["O", 0.5294, 0.1311, 0.761], ["La", 0.2068, 0.3137, 0.7132], ["Dy", 0.9382, 0.071, 0.5306], ["O", 0.6482, 0.5266, 0.606], ["La", 0.1324, 0.1723, 0.3839], ["O", 0.1485, 0.8391, 0.5095], ["O", 0.1547, 0.8556, 0.7209], ["O", 0.7108, 0.5955, 0.4353], ["O", 0.284, 0.9518, 0.8454], ["O", 0.8991, 0.7891, 0.6403], ["O", 0.0512, 0.3234, 0.4002], ["La", 0.7653, 0.4909, 0.8453], ["La", 0.0962, 0.6175, 0.7199], ["Dy", 0.1149, 0.4551, 0.3275], ["Dy", 0.4542, 0.2802, 0.7649], ["O", 0.3599, 0.2638, 0.4171], ["O", 0.5786, 0.9089, 0.9064], ["La", 0.3487, 0.4086, 0.8582], ["La", 0.8069, 0.1716, 0.3892], ["O", 0.7747, 0.8223, 0.5228], ["O", 0.1139, 0.3282, 0.8955], ["Dy", 0.2858, 0.7992, 0.5669], ["Dy", 0.2569, 0.771, 0.4403], ["Dy", 0.7628, 0.3007, 0.74], ["O", 0.3092, 0.4372, 0.3369], ["La", 0.4653, 0.5004, 0.2655], ["O", 0.3309, 0.7207, 0.7139], ["O", 0.2261, 0.4642, 0.7909], ["Dy", 0.8, 0.8062, 0.2872], ["Dy", 0.9921, 0.3089, 0.819], ["H", 0.596, 0.1459, 0.2161], ["H", 0.3341, 0.6848, 0.2248], ["H", 0.3871, 0.2159, 0.2281], ["H", 0.0547, 0.4644, 0.2091], ["H", 0.955, 0.7756, 0.907], ["H", 0.4949, 0.8195, 0.912], ["H", 0.0698, 0.2353, 0.9106], ["H", 0.2392, 0.8643, 0.8648]]}, "definitions": "The barrier for holes is the channel's valence edge less the insulator's, and that for electrons is the insulator's conduction edge less the channel's. By our own rule, the glass's valence edge passes over one filled level for every 20 anions, which in oxides usually puts it 0.2 to 0.7 eV under the highest, and with nitrogen can put it further. Its conduction edge passes over up to as many empty levels that are spread over fewer than ten atoms.", "run_times": ["r²SCAN and HSE06 on the channel in our DFT code, 2 runs (3 to 12 atoms): 8 to 30 s each on 16 vCPUs (AMD EPYC, Intel Xeon).", "melt, quench and vibrations of the glass with PET-MAD, 6 runs (95 atoms): 1,650 to 1,878 s each on 4 vCPUs (AMD EPYC).", "r²SCAN relaxation of the glass in our DFT code, 6 runs (95 atoms): 185 to 616 s each on 16 vCPUs (AMD EPYC, Intel Xeon).", "levels of the glass in our DFT code, once with HSE06 and twice with dielectric-dependent PBE0, 6 runs (95 atoms): 263 to 731 s each on 16 vCPUs (AMD EPYC, Intel Xeon).", "melt and quench of the film with PET-MAD, 16 runs (117 atoms): 627 to 2,096 s each on 4 vCPUs (AMD EPYC, Intel Xeon).", "relaxation of the sheet on the film with PET-MAD and D3, 16 runs (153 atoms): 317 to 634 s each on 4 vCPUs (AMD EPYC).", "r²SCAN+rVV10 relaxation of the stack in our DFT code, 16 runs (153 atoms): 85 to 170 s each on 16 vCPUs (AMD EPYC)."]}